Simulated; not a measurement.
{"formula": "Am2OCl8", "space_group": "Immm", "property": "relaxed structure and formation energy", "method": {"name": "r²SCAN+rVV10", "program": "dft", "known_error": "On compounds of Pa to Cm in our tests, with or without rVV10, it missed over 50 measured formation enthalpies by 0.07 to 0.08 eV per atom and 147 volumes by 2.2% on average."}, "notes": ["DFT took every step of the relaxation. No distortion of lower symmetry was looked for, except any that an order of spins or orbitals brings, so the crystal may be unstable against one.", "The values with spin–orbit coupling rest on a further run, with no atom moved and the spins started along c. All the others leave it out. With Pa to Cm we haven't tested the coupling's effect on the formation energy against measurement, and it can differ much between functionals and between programs.", "The hull is built from a list of measured and predicted phases of these elements, in the same method. Most of those were relaxed by a learned potential and then loosely by DFT, which in a few left the potential's cell as it was.", "In our tests the cohesive energies of Th to Cm missed by up to 1 eV per atom.", "The density takes Am's mass number as 243.", "The states at the Fermi level are averaged over about 0.1 eV.", "A label such as Cl1 counts that element's sites, in the structure's order.", "Our list of phases has no other structure of this formula, so none was compared.", "Nearly all the compounds of Am from which the hull is built are copies of like elements' compounds, so a missing competing phase is likelier than usual.", "A partly filled 5f shell has several states in r²SCAN, and a calculation can end in one that is up to 0.1 eV per atom above the lowest, with another gap and another ranking of the magnetic orders. In our tests against measurement, r²SCAN bound trivalent americium too weakly, by about 0.8 eV for each Am atom, and tetravalent by 0.4. So it can make americium divalent where it really isn't.", "The moments on americium are the spins alone, without the orbital moment, which opposes the spin and is usually as large or larger. The real moments on americium, and their order, may be quite different, or they may vanish.", "Americium has no stable isotope, so this crystal is radioactive.", "r²SCAN+rVV10 can give a metal moments that are too large, or that the real one lacks, and can choose the wrong order."], "caution": "Some of these results are doubtful; see the notes after them.", "structure": {"cell": {"a": 5.347, "b": 8.758, "c": 14.182}, "sites": [["Am", "4i", 0, 0, 0.1424], ["O", "2a", 0, 0, 0], ["Cl", "4i", 0, 0, 0.32], ["Cl", "4j", 0.5, 0, 0.1372], ["Cl", "8l", 0, 0.2844, 0.1403]], "relaxed_in": "r²SCAN+rVV10", "before_relaxation": {"source": "a guess, made by putting other elements into another crystal's structure, with its cell estimated from like compounds, by learned potentials and a fit to DFT's volumes", "space_group": "Immm", "cell": {"a": 4.953, "b": 9.83, "c": 13.698}, "sites": [["Am", "4i", 0, 0, 0.1368], ["O", "2a", 0, 0, 0], ["Cl", "4i", 0, 0, 0.3017], ["Cl", "4j", 0.5, 0, 0.1352], ["Cl", "8l", 0, 0.2303, 0.1363]]}}, "values": {"formation_energy_eV_per_atom": -1.559, "energy_above_hull_meV_per_atom": 251, "cohesive_energy_eV_per_atom": 3.25, "band_gap_eV": 0.0, "states_at_fermi_level_per_eV_per_atom": 0.43, "unenhanced_sommerfeld_coefficient_mJ_per_K2_per_mol_of_atoms": 1.01, "density_g_per_cm3": 3.93, "volume_Å3_per_atom": 30.19, "magnetic_order": "antiferromagnetic", "kind_of_order_is_decided_in_this_method": false, "net_moment_μB_per_formula_unit": 0.0, "formation_energy_with_spin_orbit_eV_per_atom": -1.639, "band_gap_with_spin_orbit_eV": 0.0, "states_at_fermi_level_with_spin_orbit_per_eV_per_atom": 0.4, "dimensions_of_bonding": 1, "is_polar": false, "nearest_neighbours_Å": {"Am–O": 2.02, "Am–Cl": 2.49}, "neighbours": {"Am": "1 O at 2.02 Å and 5 Cl (2 at 2.49, 1 at 2.52 and 2 at 2.67 Å) [AmOCl₅ octahedron]", "O": "2 Am at 2.02 Å (180° apart)", "Cl1": "1 Am at 2.52 Å", "Cl2": "2 Am at 2.67 Å (177° apart)", "Cl3": "1 Am at 2.49 Å"}, "lowest_mixture_of_other_formulas": [{"formula": "AmCl3", "space_group": "P6_3/m", "share_of_atoms": 0.545, "formation_energy_eV_per_atom": -2.402}, {"formula": "Cl2", "space_group": "Cmce", "share_of_atoms": 0.318, "formation_energy_eV_per_atom": -0.207, "structure_is_from": "the Materials Project"}, {"formula": "AmO2", "space_group": "Fm-3m", "share_of_atoms": 0.136, "formation_energy_eV_per_atom": -3.181}], "energy_above_that_mixture_meV_per_atom": 251}, "notes_on_the_results": {"notes": ["The crystal's relaxation moved far from the starting structure.", "Through its 1 O and 5 Cl, Am shares corners with 3 Am (Am–O/Cl–Am 177 to 180°).", "The strongest bonds, judged by their lengths, form chains, and the shortest contact between those is Cl–Cl at 3.32 Å.", "The formation energy is relative to double hcp Am (antiferromagnetic in r²SCAN+rVV10, unlike the real metal), O₂ molecules and Cl₂ molecules.", "The magnetic order is undecided, since the lowest states are too close to rank with confidence.", "r²SCAN puts the filled 5f levels of americium too high and the empty ones too low, which can close a gap. Such salts are usually insulators, so the real crystal may well have a gap."]}, "run_times": {"relaxation_and_ground_state": ["r²SCAN+rVV10 single point (11 atoms, 45 k-points, spin-polarised): 56 s on 4 vCPUs (Intel Xeon).", "r²SCAN+rVV10 single point, 21 runs (spin-polarised): from 21 s (11 atoms, 96 k-points, light settings) to 3.9 min (22 atoms, 48 k-points, light settings) on 16 vCPUs (Intel Xeon), summing to 20 min.", "r²SCAN+rVV10 relaxation, 8 runs (spin-polarised): from 61 s (11 atoms, 300 k-points, 2 steps) to 15 min (22 atoms, 36 k-points, 15 steps) on 16 vCPUs (Intel Xeon), summing to 36 min.", "r²SCAN+rVV10 single point with band energies (22 atoms, 150 k-points, bands at 100 k-points, spin-polarised): 3.4 min on 16 vCPUs (Intel Xeon).", "r²SCAN+rVV10 single point with density of states (22 atoms, 30 k-points, 240-point k-mesh for the density of states, spin-polarised): 2.1 min on 16 vCPUs (Intel Xeon).", "r²SCAN+rVV10+SOC single point with density of states (22 atoms, 30 k-points, 240-point k-mesh for the density of states): 14 min on 16 vCPUs (Intel Xeon).", "Together these used 20 vCPU-hours."]}}